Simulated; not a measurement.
{"formula": "VCoPt3", "space_group": "C2/c", "property": "magnetic ground state among collinear orders", "method": {"name": "r²SCAN", "program": "dft", "known_error": "On metals of V to Ni other than oxides and halides in our tests, it told rightly whether a magnet has a net moment or is an antiferromagnet in 82 of 96, made strong magnets' net moments 14% too large on average, and gave moments to 13 of 22 that have no magnetic order. Its competing phases and elements may have used any of our builds. Put on one zero, their energies agreed within 0.13 meV per atom in nine of ten, but about one magnetic run in fifty ended in another state."}, "notes": ["The moments are spins alone, and a site's is that within a sphere whose radius is about 0.4 of its atom's shortest bond.", "The values with spin–orbit coupling rest on a further run, with no atom moved and the spins started along c. All the others leave it out.", "r²SCAN puts the magnetic metals Cr, Fe and Co too low in energy beside many of their compounds, so one that has been made can seem unstable, most of all where that element is among its competing phases.", "Plain r²SCAN's moments in the antiferromagnetic metals that we tested were about right where the measured ones are large, but 1 to 2 μB too high where those are about 2 μB or less. Plain r²SCAN also gives moments, small or large, to many metals that have no magnetic order."], "caution": "Some of these results are doubtful; see the notes after them.", "values": {"magnetic_order": "antiferromagnetic", "kind_of_order_is_decided_in_this_method": true, "net_moment_μB_per_formula_unit": 0.0, "site_moments_μB": {"V": [1.16, -1.16], "Co": [2.12, -2.12]}, "with_spin_orbit": {"sizes_of_spin_moments_μB": {"V": 1.11, "Co": 2.1}}, "without_it_on_the_same_k_points": {"sizes_of_spin_moments_μB": {"V": 1.15, "Co": 2.12}}, "list_of_orders": [{"order": "the ground state's order (spins opposed in all of the Co–V pairs at 2.71 Å, none at 2.76 Å, none at 3.76 Å, half of the V–V pairs at 4.68 Å and none at 4.70 Å)", "energy_meV_per_magnetic_atom": -2.3}, {"order": "parallel spins on Co with V opposed (0.4 μB on V)", "energy_meV_per_magnetic_atom": 0}, {"order": "spins opposed in all of the Co–V pairs at 2.71 Å, all at 2.76 Å, all at 3.76 Å, all of the V–V pairs at 4.68 Å and none at 4.70 Å (0.3 μB on V)", "energy_meV_per_magnetic_atom": 2.1}]}, "structure": {"cell": {"a": 4.639, "b": 13.871, "c": 4.628, "beta": 108.32}, "sites": [["V", "4e", 0, 0.1474, 0.25], ["Co", "4e", 0, 0.35, 0.25], ["Pt", "4e", 0, 0.5571, 0.25], ["Pt", "4e", 0, 0.7496, 0.25], ["Pt", "4e", 0, 0.9441, 0.25]], "relaxed_in": "r²SCAN", "starting_structure": "a calculated one from the Alexandria database"}, "ground_state": {"method": "r²SCAN", "program": "dft", "energy_above_hull_meV_per_atom": 44}, "notes_on_the_results": {"notes": ["By their coarse meshes of k-points, the list's energies can be several meV off.", "Spins are opposed in all of the Co–V pairs at 2.71 Å and in none at 2.81 Å. The spins form alternating (111) layers, 2.7 Å apart.", "This is the lowest state found from 15 collinear starts. The list's distances and energies, per V or Co atom, are from rougher runs with fewer k-points, on the structure relaxed from parallel spins. With the two compared states relaxed and with the full k-points, this state lies 5.2 meV per V or Co atom below the state whose large Co spins are parallel. The list leaves out further states, from +2.3 up."]}}